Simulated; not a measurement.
{"formula": "CrRu5Ir6", "space_group": "Cmmm", "property": "magnetic ground state among collinear orders", "method": {"name": "r²SCAN", "program": "dft", "known_error": "On metals of V to Ni other than oxides and halides in our tests, it told rightly whether a magnet has a net moment or is an antiferromagnet in 82 of 96, made strong magnets' net moments 14% too large on average, and gave moments to 13 of 22 that have no magnetic order. Its competing phases and elements may have used any of our builds. Put on one zero, their energies agreed within 0.13 meV per atom in nine of ten, but about one magnetic run in fifty ended in another state."}, "notes": ["The moments are spins alone, and a site's is that within a sphere whose radius is about 0.4 of its atom's shortest bond.", "A label such as Ru2 counts that element's sites, in the structure's order.", "The values with spin–orbit coupling rest on a further run, with no atom moved and the spins started along c. All the others leave it out.", "r²SCAN puts the magnetic metals Cr, Fe and Co too low in energy beside many of their compounds, so one that has been made can seem unstable, most of all where that element is among its competing phases.", "Plain r²SCAN's moments in the antiferromagnetic metals that we tested were about right where the measured ones are large, but 1 to 2 μB too high where those are about 2 μB or less. Plain r²SCAN also gives moments, small or large, to many metals that have no magnetic order."], "caution": "Some of these results are doubtful; see the notes after them.", "structure": {"cell": {"a": 3.808, "b": 11.435, "c": 7.614}, "sites": [["Cr", "2a", 0, 0, 0], ["Ru", "2d", 0, 0, 0.5], ["Ru", "4i", 0, 0.3308, 0], ["Ru", "4j", 0, 0.3336, 0.5], ["Ir", "4l", 0, 0.5, 0.251], ["Ir", "8n", 0, 0.1661, 0.249]], "relaxed_in": "r²SCAN", "starting_structure": "a calculated one from the Alexandria database"}, "values": {"magnetic_order": "antiferromagnetic", "kind_of_order_is_decided_in_this_method": true, "net_moment_μB_per_formula_unit": 0.0, "site_moments_μB": {"Cr": [2.48, -2.48], "Ru2": [0.36, -0.36], "Ir1": [0.11, -0.11], "Ir2": [0.05, -0.05]}, "with_spin_orbit": {"sizes_of_spin_moments_μB": {"Cr": 2.48, "Ru": {"from": 0.0, "to": 0.36}}}, "without_it_on_the_same_k_points": {"sizes_of_spin_moments_μB": {"Cr": 2.49, "Ru": {"from": 0.0, "to": 0.39}}}, "list_of_orders": [{"order": "the ground state's order (spins opposed in none of the Cr–Cr pairs at 3.81 Å, all at 6.02 Å and all at 7.62 Å)", "energy_meV_per_magnetic_atom": -73}, {"order": "spins opposed in none of the Cr–Cr pairs at 3.81 Å, all at 6.02 Å and none at 7.62 Å", "energy_meV_per_magnetic_atom": -58}, {"order": "parallel spins", "energy_meV_per_magnetic_atom": 0}, {"order": "spins opposed in all of the Cr–Cr pairs at 3.81 Å, half at 6.02 Å and none at 7.62 Å", "energy_meV_per_magnetic_atom": 7.8}]}, "ground_state": {"method": "r²SCAN", "program": "dft", "energy_above_hull_meV_per_atom": 56}, "notes_on_the_results": {"notes": ["By their coarse meshes of k-points, the list's energies can be several meV off.", "Spins are parallel out to 3.81 Å, and opposed in all of the Cr–Cr pairs at 6.03 Å and in half at 7.62 Å.", "This is the lowest state found from eight collinear starts. The list's distances and energies, per Cr, are from rougher runs with fewer k-points, on the structure relaxed from parallel spins. With the two compared states relaxed and with the full k-points, this state lies 75 meV per Cr below parallel spins. The list leaves out further states, from +14.5 up."]}}